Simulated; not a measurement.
{"film": "amorphous Ga–Zn oxide (Ga:Zn = 2:1)", "defect": "one added H", "method": "Plane-wave PAW DFT in VASP 6.6.1, with the potentials In_d, Ga_d_GW, Zn, O and H, at 450 eV, in a periodic amorphous cell of about 72 metal atoms, made self-consistent at the one k-point (¼, ¼, ¼). Each run begins with a rough one in PBEsol, which in a charged cell gives a BRMIX warning, as it starts from neutral atoms. Every run is a single point at a structure that r²SCAN relaxed in our DFT code, in a cell that a learned potential had quenched. A defect's structure is a minimum from a search about one site. It needn't be the lowest there, nor its charge the stable one. The cell has one defect for about 100 O, and a uniform background cancels any charge. Its O are matched to the perfect film's by the least movement, which also names any vacant site, and a distance from the defect is from the nearest of that site and its H. r²SCAN and LAK are meta-GGAs, and HSE06 is a screened hybrid. A quadrupole coupling, as NMR sees it, is C_Q = eQV_zz/h, where V_zz is the largest principal value in size of the electric field gradient at the nucleus, with the atoms at rest and no spin. η is that tensor's asymmetry, from 0 to 1, and near 1 the sign of C_Q means little. Q is 2.85783 for ²H, −25.58 for ¹⁷O, 772 for ¹¹⁵In, 107 for ⁷¹Ga and 122 for ⁶⁷Zn, in mb (Pyykkö, Mol. Phys. 116, 1328, 2018), the last good to 8%. The cores are frozen, so their polarisation is left out. The atoms described are any H, any hydroxyl's O, the nearest metal to any H on metal and, where electrons are trapped, the nearby metal or pair of metals whose spheres gain most s electrons in r²SCAN. Beside an H, those must also match the metals that hold the electrons in our DFT code. If that leaves no O or no metal, the most changed one is added, which is that within 4 Å whose 1s level the defect moves most, up or down. In, Ga and Zn count as bonded to O within 2.65, 2.35 and 2.5 Å, and to H within 2.45, 2.2 and 2.25, and H to O within 1.3.", "film's_making": "The film is modelled by 8 cubic, periodic and stoichiometric cells of 168 atoms, with no surface and no hydrogen of their own. A learned potential cooled each from a melt, at 10 K/ps from 1,900 to 700 K, at no pressure. r²SCAN relaxed the cells to zero pressure, though a cube keeps a shear stress of about 1 GPa, and aged them: it put a vacancy (neutral, and +2) or a proton at each O, or a hydride beside each metal atom, relaxed, undid that and relaxed again, and kept any form that was over 0.04 eV lower with no O–O or metal–metal bond. A wider search can still find lower ones. A sputtered or ALD film isn't made so, and its structure may differ.", "known_errors": "Against PySCF's r²SCAN with all electrons in 11 small molecules, the gradients at In, Ga and Zn were on average 10 to 12% too small with the usual potentials, and 2 to 4% with semicore ones, which free the next s and p shells. With either they were about 4% too small at O, and 3% too large at H. In four cells of amorphous InGaZnO₄, semicore potentials raised In's by 10%, Ga's by 9% and Zn's by 4%. No value here is corrected for that. In five defects' cells with the usual potentials, a cutoff of 600 eV or four k-points moved an element's in r²SCAN by under 1% on average. No larger cell was tried, and no second code has repeated a film.", "lab_check": "Against seven measured couplings of Zn, Ga and O in crystalline oxides and hydroxides, r²SCAN's median miss was 20%, which misses our bar of 15%, LAK's 20% and HSE06's 18%. r²SCAN's were 20 to 26% too small at three Ga, 43% at the one Zn, and up to 17% too large at three O. With semicore potentials, which we tried afterwards, its median miss was 18%. We found none at In or H, or in a film.", "series": "Quadrupole couplings: added H atoms in amorphous Ga–Zn oxide (Ga:Zn = 2:1)", "cell": {"name": "cell 4, site 161", "atoms_with_no_defect": "Ga48 Zn24 O96", "side_Å": 12.8, "film's_density_g/cm³": 5.08}, "charge": "+1", "hydrogen_is": "a hydroxyl", "atoms_within_4_Å_of_the_defect_or_described_below,_by_their_numbers_in_this_cell,_xyz_in_Å": "H 168: 0.00 0.00 0.00; O 95: 0.32 0.70 -0.62; O 149: -0.75 -1.08 1.00; Zn 66: -0.61 2.26 -0.07; Ga 29: -0.44 -2.33 -0.25; Zn 54: 2.15 0.75 -1.07; Ga 5: 0.17 -1.05 2.53; O 162: 1.35 -2.30 -0.73; O 158: 1.93 -0.79 1.94; O 72: -1.56 -1.81 -1.60; Ga 26: 2.66 -1.78 0.52; O 146: 3.42 -0.58 -0.63; O 161: -2.49 2.49 0.42; O 142: -0.33 0.43 3.60; O 132: -0.64 3.08 -1.88; Zn 57: 2.02 -1.80 -2.49; O 145: -3.68 -0.15 -0.08; O 74: -2.55 1.03 -2.46; O 121: -0.30 3.30 1.67; O 96: 2.84 2.44 -0.49; Zn 60: -1.03 -1.44 -3.38; Ga 42: -3.47 1.51 -0.78; O 123: 0.80 -0.80 -3.74; O 147: 2.12 2.18 2.52; Ga 25: -3.38 -1.72 -1.16", "about_this_form": ["The film doesn't go back once this defect is undone, so its changes include a lasting rearrangement."], "nuclei": [{"nucleus": "²H of atom 168", "is": "a hydroxyl's H", "neighbours_(and_how_many_O_each_metal_has)": "nearest O at 0.992 and 1.65 Å; its O has Zn at 1.89 Å (4 O), Zn at 1.89 Å (4 O)", "C_Q_MHz": {"r²SCAN": 0.208, "LAK": 0.206, "HSE06": 0.208}, "η": {"r²SCAN": 0.09, "LAK": 0.09, "HSE06": 0.09}}, {"nucleus": "¹⁷O of atom 95", "is": "a hydroxyl's O", "neighbours_(and_how_many_O_each_metal_has)": "Zn at 1.89 Å (4 O), Zn at 1.89 Å (4 O); H at 0.992 Å", "from_the_defect_Å": 0.99, "in_the_perfect_film": "Ga at 1.92 Å (4 O), Zn at 1.94 Å (4 O), Zn at 2.00 Å (4 O), Zn at 2.16 Å (4 O)", "moved_from_there_Å": 0.63, "in_the_perfect_film_in_r²SCAN": {"C_Q_MHz": -1.49, "η": 1.0}, "C_Q_MHz": {"r²SCAN": 5.72, "LAK": 5.51, "HSE06": 5.87}, "η": {"r²SCAN": 0.61, "LAK": 0.71, "HSE06": 0.6}}, {"nucleus": "⁶⁷Zn of atom 66", "is": "the most changed metal within 4 Å", "neighbours": "O at 1.89, 1.96, 1.98 and 2.05 Å; nearest metal Ga at 2.98 Å", "from_the_defect_Å": 2.34, "in_the_perfect_film": "O at 1.98, 2.00, 2.02 and 2.13 Å; nearest metal Ga at 3.06 Å", "moved_from_there_Å": 0.24, "in_the_perfect_film_in_r²SCAN": {"C_Q_MHz": -21.4, "η": 0.85}, "C_Q_MHz": {"r²SCAN": 23.8, "LAK": 23.9, "HSE06": -24.4}, "η": {"r²SCAN": 0.98, "LAK": 0.96, "HSE06": 0.96}}], "other_atoms_within_4_Å": {"columns": "the atom (and its neighbours), its distance from the defect in Å, C_Q in MHz in the perfect film in r²SCAN, the same here in r²SCAN, LAK and HSE06, and η here in r²SCAN", "rows": ["O 149 (Ga2) 1.65 4.45 -4.20 -3.92 -4.41 0.87", "Ga 29 (4 O) 2.38 18.2 12.8 12.7 13.4 0.61", "Zn 54 (4 O) 2.52 30.2 28.5 28.9 29.0 0.36", "Ga 5 (4 O) 2.75 -23.5 -17.3 -17.2 -17.9 0.62", "O 162 (Ga2Zn) 2.77 5.31 5.58 5.27 5.69 0.13", "O 158 (Ga3) 2.85 5.99 6.21 5.79 6.41 0.13", "O 72 (Ga2Zn) 2.88 5.68 6.23 5.89 6.36 0.16", "Ga 26 (4 O) 3.24 -17.5 -15.9 -15.8 -16.6 0.21", "O 146 (Ga2Zn) 3.53 4.00 4.25 4.00 4.39 0.05", "O 161 (Ga2Zn) 3.54 6.17 5.93 5.61 6.07 0.87", "O 142 (Ga3) 3.64 4.88 5.20 4.88 5.38 0.60", "O 132 (Ga2Zn) 3.66 4.77 4.65 4.40 4.80 0.68", "Zn 57 (4 O) 3.68 18.8 18.5 18.9 18.9 0.86", "O 145 (Ga3) 3.69 5.77 5.64 5.24 5.85 0.38", "O 74 (Ga3) 3.69 5.25 4.94 4.66 5.08 0.09", "O 121 (Ga2Zn2) 3.71 2.29 3.07 2.89 3.15 0.62", "O 96 (Ga2Zn) 3.78 4.66 4.92 4.52 5.15 0.91", "Zn 60 (4 O) 3.82 18.7 22.8 23.3 23.1 0.39", "Ga 42 (4 O) 3.87 25.5 26.2 26.4 27.3 0.33", "O 123 (GaZn3) 3.91 2.46 1.77 1.78 1.77 0.76", "O 147 (Ga3) 3.95 6.56 6.47 6.04 6.69 0.23", "Ga 25 (5 O) 3.96 -8.1 10.8 10.8 11.1 0.49"]}, "run_times": ["r²SCAN ground state, with core levels and field gradients, in VASP, 2 runs (168 to 169 atoms): 547 to 762 s each on 16 vCPUs (AMD EPYC).", "LAK ground state, with core levels and field gradients, in VASP (169 atoms): 641 s on 16 vCPUs (AMD EPYC).", "HSE06 ground state, with core levels and field gradients, in VASP (169 atoms): 2,374 s on 16 vCPUs (Intel Xeon)."]}